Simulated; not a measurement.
{"formula": "Mn3SiS2F6", "space_group": "C2", "property": "piezoelectric response", "method": {"name": "r²SCAN+U (U = 1.7 eV on Mn), from the Berry phases and stresses of strained cells, the Born charges and the vibrations at Γ, at 0 K, with those charges from Berry phases, and with the electronic permittivity in HSE06, in its magnetic order and averaged over that order's domains", "program": "dft", "known_error": "In our tests of r²SCAN on three crystals like wurtzite, d₃₃ was 2 to 20% from the measured one, and a soft crystal's coefficients, or those whose electrons' and atoms' parts largely cancel, can be much further off; none of those tests was on a magnet."}, "notes": ["Perturbation theory here doesn't take r²SCAN with spin, so the electronic permittivity, on which k² and g rest in part, is HSE06's. In our tests HSE06's electronic permittivity was 5% below the measured one in MnO, and 7 to 25% below PBEsol+U's in four oxides.", "The coefficients are the independent ones of one structural domain, in Voigt's notation, with x along a and y in the plane of a and b. e is for a held strain, and d for a free crystal. Both change sign in the inverted crystal.", "The remaining notes are on the crystal's structure and ground state.", "In our tests on five chlorides and bromides, the gap in r²SCAN with a U was up to 1.5 eV too narrow. We have tested no fluoride, whose gap may be several eV too narrow.", "r²SCAN+U can choose the wrong magnetic order, or give one to a crystal that really has none."], "caution": "The crystal's structure or ground state is in some doubt; see the notes after the results.", "values": {"largest_longitudinal_e_C_per_m2": 0.45, "largest_longitudinal_d_pC_per_N": 8.2, "largest_shear_d_pC_per_N": 16.7, "size_of_hydrostatic_d_pC_per_N": 1.8, "largest_longitudinal_g_mV_m_per_N": 93.7, "largest_thickness_coupling_k2_percent": 2.6, "largest_shear_thickness_coupling_k2_percent": 8.7, "largest_clamped_film_e31f_C_per_m2": 0.48, "largest_harvesting_figure_GPa": 2.7, "e_C_per_m2": {"e14": 0.25, "e16": -0.34, "e21": -0.07, "e22": -0.03, "e23": -0.15, "e25": 0.14, "e34": -0.2, "e36": 0.1}, "d_pC_per_N": {"d14": 7.6, "d16": -13.5, "d21": -3.4, "d22": 3.6, "d23": -2.0, "d25": 7.5, "d34": -5.5, "d36": 4.3}, "elastic_constants_GPa": {"C11": 70.4, "C12": 61.4, "C13": 49.0, "C22": 86.6, "C23": 49.7, "C33": 109, "C44": 38.8, "C55": 25.1, "C66": 27.1, "C15": 6.3, "C25": -3.8, "C35": 7.2, "C46": 3.5}}, "structure": {"cell": {"a": 12.866, "b": 6.07, "c": 4.383, "beta": 94.44}, "sites": [["Mn", "2a", 0, 0, 0], ["Mn", "4c", 0.2421, 0.1639, 0.7344], ["Si", "2b", 0, 0.514, 0.5], ["S", "4c", 0.1832, 0.0255, 0.218], ["F", "4c", 0.0526, 0.7139, 0.7342], ["F", "4c", 0.0539, 0.3116, 0.7323], ["F", "4c", 0.1078, 0.512, 0.3058]], "relaxed_in": "r²SCAN+U (U = 1.7 eV on Mn)", "starting_structure": "a calculated one from the Open Quantum Materials Database"}, "ground_state": {"method": "r²SCAN+U", "program": "dft", "energy_above_hull_meV_per_atom": 60, "magnetic_order": "ferrimagnetic"}, "notes_on_the_results": {"notes": ["The longitudinal e is largest in size along (x, y, z) = (−0.63, 0.58, 0.51), at −0.45 C/m². Of that, +0.10 comes from the electrons with the atoms held, and −0.55 from the atoms' shifts, to which the vibration at 175 cm⁻¹ (64% F and 34% Mn, by kinetic energy) gives −0.30.", "A plate's most nearly longitudinal thickness vibration has a coupling k² of up to 2.6%, with the plate's normal along (x, y, z) = (−0.73, 0.50, 0.46). Along it, the static permittivity with the cell held is 9.2, and the stiffness against stretching is 90 GPa. A shear thickness vibration's k² is up to 8.7%, with the normal along (x, y, z) = (−0.87, 0.00, 0.49). Its motion is along (x, y, z) = (0.00, 1.00, 0.00), with an e of 0.45 C/m² in size and a stiffness at zero field of 26.9 GPa. The static permittivity along that normal is 9.0.", "In a film that its substrate holds in the plane, the transverse coefficient e₃₁,f, which is the charge on its faces for a stretch in the plane, is up to 0.48 C/m² in size, with the film's normal along (x, y, z) = (−0.66, 0.61, 0.44). With that normal, e₃₁,f is +0.48 C/m² for a stretch along (x, y, z) = (0.53, 0.79, −0.30), against +0.22 for one across that. Of the +0.48, −0.16 comes from the electrons with the atoms held, and +0.64 from the atoms' shifts. The harvesting figure e₃₁,f²/ε is up to 2.7 GPa, with the normal along (x, y, z) = (−0.66, 0.61, 0.44), where the film's relative permittivity is 9.6.", "In size, the largest longitudinal d is 8.2 pC/N, along (x, y, z) = (−0.72, 0.54, 0.45). The largest voltage coefficient g of a plate with electrodes on its faces, which is d over the free crystal's permittivity, both along its normal, is 93.7 mV m/N, along (x, y, z) = (−0.72, 0.54, 0.44). The largest shear coefficient of any cut is 16.7 pC/N in size, with the field along (x, y, z) = (−0.88, 0.00, 0.47), and the shear in a plane that contains the field. The hydrostatic coefficient, which is the polarisation that an equal pressure on all sides gives, is 1.8 pC/N in size. For a field along the polar axis, in whichever sense gives the larger result, the least of the three principal strain coefficients is −3.6 pC/N.", "For comparison, the crystal was relaxed again and calculated wholly in PBEsol, with a U of 3.9 eV on Mn. Its volume there is the same, and its space group is P1. Its gap on the k-mesh is then 2.88 eV. That gives a largest longitudinal e of 0.53 C/m² and d of 10.3 pC/N. That relaxation, and any run in PBEsol with phonons or Berry phases, count in this record's times, but not in its values.", "The remaining notes are on the crystal's structure and ground state.", "The crystal's relaxation began in space group P-3m1 with 12 atoms in the primitive cell, and didn't keep that symmetry.", "In rougher runs, whose k-points may differ, another magnetic order lies only 2.9 meV per Mn below the one that is given, and has a gap in r²SCAN+U that is about 0.7 eV wider."]}, "run_times": {"this_property": ["r²SCAN+U finite-difference Γ-point phonons with their ground state (12 atoms, 60 k-points, spin-polarised): 12 min on 16 vCPUs (Intel Xeon).", "r²SCAN+U single point with Berry-phase polarisation, 86 runs (12 atoms, 96 k-points, spin-polarised): 9 to 64 s each on 16 vCPUs, summing to 29 min.", "HSE06 single point (12 atoms, 18 k-points, spin-polarised): 35 s on 16 vCPUs (Intel Xeon).", "HSE06 DFPT permittivity and Born charges with their ground state (12 atoms, 18 k-points, further k-points of its own for the field's response, spin-polarised): 19 min on 16 vCPUs (Intel Xeon).", "PBEsol+U single point, 3 runs (spin-polarised): from 17 s (24 atoms, 40 k-points) to 33 s (24 atoms, 120 k-points) on 16 vCPUs (AMD EPYC), summing to 68 s.", "PBEsol+U relaxation (24 atoms, 40 k-points, spin-polarised, 7 steps): 48 s on 16 vCPUs (AMD EPYC).", "PBEsol+U single point with band energies, 2 runs (12 atoms, 240 k-points, spin-polarised): 17 s (bands at 29 k-points) and 39 s (bands at 185 k-points) on 16 vCPUs (AMD EPYC).", "PBEsol+U DFPT Γ-point phonons, permittivity and Born charges with their ground state (12 atoms, 96 k-points, further k-points of its own for the field's response, spin-polarised): 4.0 min on 16 vCPUs (Intel Xeon).", "PBEsol+U single point with Berry-phase polarisation, 13 runs (12 atoms, 96 k-points, spin-polarised): 47 to 54 s each on 4 vCPUs (Intel Xeon), summing to 11 min.", "Together these used 19 vCPU-hours."]}}